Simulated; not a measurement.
{"material": "amorphous SiO₂/largely crystalline HfO₂ with an oxide layer of U", "family": "dipole layers between amorphous silica and largely crystalline hafnia", "design": {"dopant": "U", "codopant": null, "share": 50}, "added_cations_1e14_per_cm2": {"U": 7.26}, "method": "Learned potentials made this structure. NEP89 quenched the two films, and PET-MAD relaxed them, and then, with every mass set to 25 u, melted the middle of the stack at 5000 K, held it at 3200 K for 4.5 ps, cooled it to 1400 K in 9 ps and then to 100 K, and relaxed it. r²SCAN at 500 eV (PAW, Γ point, dipole correction) then relaxed it for up to 12 steps, towards 0.12 eV/Å. Atoms tagged 0 stayed where the potentials put them, and those tagged 2 moved as one body. The undoped stacks' and crystalline oxides' values were calculated beforehand in the DFT code, with the same PAW files. A threshold shift is the vacuum step of a blank, which is the same stack with a layer of HfO₂, less this stack's.", "check_against_measurements": "This method missed its check: for six elements, differences between mean shifts were 0.32 V off, where 0.25 was allowed and predicting no change gives 0.44. That supports a large change's direction, and not its size. The other quantities are unchecked. No measured shift was compared for U.", "limits": "There is no silicon channel, gate metal or fixed charge, and the layer was put at the interface by hand. The potentials have no explicit long-range electrostatics. PET-MAD's energies favour large dipoles more than r²SCAN's do, so it probably exaggerates differences between layers. The slab's free faces can set its gap. The melt's height is fixed by an assumed volume for each oxide, which the added thickness mostly repeats.", "note": "This is one small glass. Its step scatters from glass to glass by 0.6 to 1.2 V, depending on the layer, so only the mean of many is a prediction. A state's shares are as the DFT code divides it among the atoms, and another division would give other shares.", "zero_of_the_shifts": "The blank only adds HfO₂ to HfO₂, which should shift nothing, yet its vacuum step lies 0.26 ± 0.05 V from that of the stack with no layer, for an unknown cause. So the zero of these shifts is unsure by about that much, and those from the blank were mostly more negative than the measured ones.", "threshold_shift_of_all_cells_V": {"mean": -0.264, "standard_error": 0.067, "cells": 119, "mean_from_the_stack_with_no_layer": -0.005}, "r2SCAN": {"vacuum_step_hafnia_less_silica_eV": -1.715, "slab_gap_eV": 1.658, "highest_filled_state_shares": {"Si": 0.0, "O": 0.7, "Hf": 0.01, "U": 0.29}, "lowest_empty_state_shares": {"Si": 0.0, "O": 0.15, "Hf": 0.01, "U": 0.83}, "threshold_shift_V": -0.306, "largest_force_left_eV_per_angstrom": 0.11, "dopants": {"U": {"effective_coordination_number": 4.35, "oxygen_bond_angstrom": 1.984, "share_of_its_oxygens_on_Si": 0.12, "share_of_its_oxygens_on_Hf": 0.5}}, "Si_O_Si_bridges": 45, "oxygens_on_one_Si": 6, "O_O_bonds": 0}, "structure_from_the_learned_potentials": {"cell_angstrom": [10.5, 10.5, 30.0], "elements": "Si O O Si O O Si O O O O O O O O O O O Si Si O Si O O O O Si Si O O Si O O Si Si O Si O Si Si O O O O Si Si O O O O O O O Si Si O O O Si Si Si O O Si O O O Si O O O Si O Hf Hf O Hf O O O Hf O O Hf O O O O O O Hf Hf Hf O O O O Hf O Hf Hf O O Hf Hf O O Hf O Hf Hf O Hf O Hf O Hf O O O O O Hf O O Hf O O O Hf O O O O O O O O O O O Hf O Hf O O U O U O O O O O O U U O O U O O O O O U O O O O O O U O O U", "tags": "11011001011100100110111101100100010001010000011110010010001101101000101011122212211221222112121122221112122112222112111122112212112121122122111211111111111111111111111111111111", "positions_angstrom": [[4.44, 9.896, 11.295], [3.625, 6.765, 9.515], [6.627, 9.704, 5.179], [10.137, 0.807, 10.936], [7.793, 6.539, 11.856], [6.718, 4.893, 7.373], [4.509, 2.993, 8.086], [5.907, 2.869, 8.871], [7.6, 8.615, 7.47], [1.943, 3.307, 15.402], [5.336, 5.785, 11.244], [7.206, 9.874, 9.734], [5.556, 5.339, 5.035], [1.045, 4.351, 5.696], [4.1, 9.95, 9.701], [8.348, 3.036, 8.036], [1.243, 9.675, 5.31], [7.336, 4.568, 10.103], [0.469, 5.852, 10.222], [0.204, 8.68, 6.086], [4.654, 8.292, 11.491], [7.332, 10.314, 11.291], [1.504, 8.539, 12.488], [1.569, 4.595, 10.222], [4.457, 6.346, 7.155], [8.551, 0.896, 11.335], [4.937, 7.101, 10.414], [7.862, 9.688, 6.255], [9.864, 2.401, 5.999], [9.903, 4.881, 9.409], [4.021, 10.445, 8.195], [7.293, 3.114, 5.588], [2.915, 6.08, 5.062], [0.456, 3.587, 9.492], [3.371, 5.82, 8.218], [4.822, 3.277, 6.506], [7.117, 3.914, 8.616], [10.452, 10.008, 9.989], [1.555, 5.878, 5.952], [6.851, 5.235, 11.536], [3.652, 4.265, 8.635], [3.831, 10.454, 5.075], [1.917, 5.953, 7.533], [3.85, 1.557, 8.285], [6.113, 4.17, 6.034], [1.756, 10.117, 12.82], [6.202, 7.476, 9.444], [0.831, 7.33, 9.658], [4.018, 1.63, 14.556], [1.891, 1.73, 5.928], [5.171, 9.845, 7.214], [3.206, 10.473, 12.165], [8.015, 0.734, 6.744], [0.844, 2.901, 6.432], [8.056, 7.688, 12.977], [9.223, 9.119, 5.578], [2.683, 10.059, 7.36], [0.941, 3.118, 8.046], [10.379, 8.575, 9.214], [7.431, 8.434, 9.046], [2.395, 0.167, 5.873], [8.853, 9.718, 15.174], [7.773, 9.108, 12.252], [8.362, 2.306, 6.565], [0.57, 0.573, 12.245], [4.749, 7.971, 5.156], [0.517, 7.113, 5.694], [4.431, 6.442, 5.541], [8.91, 7.921, 9.482], [0.293, 8.938, 7.693], [0.034, 2.251, 10.299], [5.069, 9.499, 5.614], [1.649, 10.327, 14.436], [6.344, 2.115, 20.829], [7.107, 8.368, 16.164], [3.578, 9.168, 23.145], [4.696, 7.42, 23.434], [6.061, 0.417, 24.906], [10.307, 9.154, 19.325], [3.577, 5.673, 23.146], [4.694, 0.418, 23.431], [0.515, 5.154, 16.905], [10.193, 5.726, 19.34], [7.359, 9.162, 24.535], [3.578, 2.171, 23.144], [0.12, 6.089, 11.767], [8.829, 5.666, 23.146], [6.105, 2.163, 22.948], [8.503, 0.412, 24.957], [8.499, 7.816, 17.403], [6.797, 1.508, 17.42], [2.111, 9.167, 24.539], [1.029, 5.723, 20.842], [3.254, 3.92, 24.958], [4.936, 0.458, 21.239], [7.481, 3.88, 21.003], [8.503, 3.911, 24.956], [4.693, 3.921, 23.432], [8.508, 7.414, 24.963], [7.356, 2.162, 24.532], [3.698, 0.407, 19.403], [2.46, 5.686, 19.281], [8.286, 5.074, 15.268], [2.108, 2.169, 24.534], [1.158, 9.11, 20.86], [0.812, 3.919, 24.908], [8.83, 9.162, 23.145], [8.886, 7.371, 19.319], [4.493, 8.998, 15.313], [9.947, 7.414, 23.437], [9.943, 3.914, 23.432], [0.859, 9.157, 22.955], [7.358, 5.663, 24.535], [3.552, 7.52, 17.464], [6.379, 9.224, 20.86], [3.26, 7.421, 24.965], [1.251, 2.21, 20.882], [7.731, 5.623, 19.208], [8.925, 3.519, 17.505], [10.231, 0.356, 21.325], [6.107, 9.16, 22.951], [6.066, 7.414, 24.908], [3.622, 4.048, 19.584], [2.737, 2.227, 19.403], [6.062, 3.917, 24.906], [2.108, 5.669, 24.538], [7.468, 7.446, 20.883], [0.855, 2.162, 22.95], [10.214, 3.937, 21.257], [8.964, 4.007, 19.504], [6.106, 5.664, 22.95], [9.526, 2.324, 14.979], [0.856, 5.663, 22.952], [2.526, 9.163, 19.234], [1.992, 7.465, 14.961], [3.254, 0.42, 24.956], [8.828, 2.162, 23.142], [0.749, 1.487, 16.695], [0.817, 7.414, 24.913], [0.812, 0.419, 24.907], [2.276, 7.418, 21.058], [6.43, 5.65, 20.8], [4.956, 7.433, 21.267], [9.944, 0.413, 23.433], [5.02, 5.649, 19.35], [2.228, 0.389, 20.983], [9.119, 0.402, 19.535], [7.052, 7.511, 14.252], [6.459, 5.129, 15.016], [3.495, 0.45, 17.29], [6.462, 10.212, 16.737], [8.783, 0.667, 17.468], [7.798, 9.371, 19.34], [6.06, 2.862, 16.208], [10.22, 7.442, 21.281], [3.761, 2.745, 15.935], [0.961, 6.785, 13.474], [6.785, 4.411, 12.925], [5.796, 0.234, 11.672], [3.769, 7.426, 19.374], [5.068, 9.178, 19.306], [0.401, 5.093, 14.175], [4.642, 4.814, 14.824], [2.229, 4.0, 21.104], [1.117, 9.33, 16.79], [10.195, 0.319, 15.791], [5.381, 1.715, 18.96], [7.513, 0.46, 21.185], [6.17, 6.598, 16.466], [3.716, 3.841, 17.49], [9.545, 7.677, 13.582], [4.946, 3.781, 21.173], [10.292, 3.833, 15.959], [10.355, 2.11, 19.421], [7.769, 2.113, 19.275], [2.896, 9.232, 16.126]]}, "structure_after_r2SCAN": {"cell_angstrom": [10.5, 10.5, 30.0], "elements": "Si O O Si O O Si O O O O O O O O O O O Si Si O Si O O O O Si Si O O Si O O Si Si O Si O Si Si O O O O Si Si O O O O O O O Si Si O O O Si Si Si O O Si O O O Si O O O Si O Hf Hf O Hf O O O Hf O O Hf O O O O O O Hf Hf Hf O O O O Hf O Hf Hf O O Hf Hf O O Hf O Hf Hf O Hf O Hf O Hf O O O O O Hf O O Hf O O O Hf O O O O O O O O O O O Hf O Hf O O U O U O O O O O O U U O O U O O O O O U O O O O O O U O O U", "tags": "11011001011100100110111101100100010001010000011110010010001101101000101011122212211221222112121122221112122112222112111122112212112121122122111211111111111111111111111111111111", "positions_angstrom": [[4.454, 9.868, 11.29], [3.625, 6.752, 9.526], [6.627, 9.704, 5.179], [10.124, 0.804, 10.932], [7.805, 6.533, 11.791], [6.718, 4.893, 7.373], [4.509, 2.993, 8.086], [5.904, 2.877, 8.874], [7.6, 8.615, 7.47], [2.001, 3.138, 15.322], [5.349, 5.754, 11.236], [7.218, 9.825, 9.773], [5.556, 5.339, 5.035], [1.045, 4.351, 5.696], [4.113, 9.94, 9.7], [8.348, 3.036, 8.036], [1.243, 9.675, 5.31], [7.362, 4.556, 10.092], [0.422, 5.846, 10.176], [0.204, 8.68, 6.086], [4.682, 8.265, 11.478], [7.34, 10.268, 11.327], [1.458, 8.528, 12.395], [1.52, 4.589, 10.224], [4.457, 6.346, 7.155], [8.551, 0.859, 11.374], [4.956, 7.072, 10.401], [7.862, 9.688, 6.255], [9.864, 2.401, 5.999], [9.886, 4.887, 9.325], [4.021, 10.445, 8.195], [7.293, 3.114, 5.588], [2.915, 6.08, 5.062], [0.421, 3.583, 9.474], [3.371, 5.82, 8.218], [4.822, 3.277, 6.506], [7.117, 3.914, 8.616], [10.43, 10.005, 9.983], [1.555, 5.878, 5.952], [6.874, 5.222, 11.509], [3.652, 4.265, 8.635], [3.831, 10.454, 5.075], [1.917, 5.953, 7.533], [3.85, 1.557, 8.285], [6.113, 4.17, 6.034], [1.749, 10.091, 12.787], [6.212, 7.438, 9.421], [0.837, 7.328, 9.66], [4.032, 1.396, 14.574], [1.891, 1.73, 5.928], [5.171, 9.845, 7.214], [3.21, 10.421, 12.158], [8.015, 0.734, 6.744], [0.844, 2.901, 6.432], [8.073, 7.62, 12.958], [9.223, 9.119, 5.578], [2.683, 10.059, 7.36], [0.941, 3.118, 8.046], [10.378, 8.57, 9.21], [7.44, 8.406, 9.043], [2.395, 0.167, 5.873], [8.864, 9.602, 15.192], [7.778, 9.074, 12.308], [8.362, 2.306, 6.565], [0.597, 0.584, 12.215], [4.749, 7.971, 5.156], [0.517, 7.113, 5.694], [4.431, 6.442, 5.541], [8.921, 7.89, 9.466], [0.293, 8.938, 7.693], [-0.021, 2.254, 10.284], [5.069, 9.499, 5.614], [1.634, 10.241, 14.412], [6.318, 2.008, 20.823], [7.169, 8.121, 16.141], [3.552, 9.039, 23.145], [4.67, 7.29, 23.434], [6.035, 0.288, 24.906], [10.274, 9.064, 19.323], [3.551, 5.544, 23.146], [4.667, 0.289, 23.431], [0.731, 5.071, 16.817], [10.195, 5.608, 19.338], [7.333, 9.033, 24.535], [3.552, 2.042, 23.144], [0.014, 6.044, 11.713], [8.803, 5.536, 23.146], [6.079, 2.034, 22.948], [8.477, 0.283, 24.956], [8.535, 7.613, 17.421], [6.708, 1.161, 17.44], [2.085, 9.038, 24.538], [1.018, 5.588, 20.84], [3.228, 3.791, 24.958], [4.92, 0.32, 21.252], [7.46, 3.743, 21.015], [8.477, 3.782, 24.955], [4.667, 3.792, 23.432], [8.482, 7.285, 24.962], [7.33, 2.033, 24.532], [3.661, 0.273, 19.417], [2.436, 5.562, 19.259], [8.374, 4.899, 15.271], [2.082, 2.04, 24.534], [1.125, 8.991, 20.864], [0.786, 3.79, 24.908], [8.804, 9.033, 23.145], [8.878, 7.228, 19.333], [4.405, 8.849, 15.165], [9.921, 7.285, 23.437], [9.917, 3.785, 23.432], [0.833, 9.028, 22.954], [7.332, 5.534, 24.535], [3.591, 7.416, 17.455], [6.34, 9.086, 20.865], [3.234, 7.292, 24.964], [1.243, 2.082, 20.896], [7.718, 5.482, 19.224], [9.208, 3.513, 17.541], [10.214, 0.222, 21.333], [6.081, 9.031, 22.95], [6.04, 7.285, 24.908], [3.596, 3.923, 19.554], [2.708, 2.09, 19.422], [6.036, 3.788, 24.906], [2.082, 5.54, 24.538], [7.442, 7.32, 20.879], [0.829, 2.033, 22.95], [10.206, 3.808, 21.247], [8.971, 3.886, 19.502], [6.08, 5.535, 22.95], [9.609, 2.188, 14.978], [0.83, 5.534, 22.952], [2.485, 9.034, 19.233], [1.998, 7.396, 14.884], [3.228, 0.291, 24.956], [8.802, 2.032, 23.142], [0.745, 1.367, 16.749], [0.791, 7.284, 24.913], [0.786, 0.29, 24.907], [2.266, 7.29, 21.052], [6.406, 5.512, 20.796], [4.939, 7.31, 21.257], [9.918, 0.284, 23.432], [4.991, 5.531, 19.341], [2.21, 0.254, 21.006], [9.069, 0.285, 19.564], [7.106, 7.333, 14.23], [6.546, 4.834, 15.026], [3.53, 0.344, 17.273], [6.398, 9.881, 16.741], [8.728, 0.54, 17.45], [7.75, 9.255, 19.325], [6.127, 2.568, 16.21], [10.206, 7.323, 21.274], [3.797, 2.51, 15.949], [0.969, 6.754, 13.359], [6.852, 4.39, 12.895], [5.804, 0.2, 11.694], [3.722, 7.301, 19.372], [5.031, 9.046, 19.318], [0.501, 5.077, 14.117], [4.734, 4.481, 14.838], [2.219, 3.88, 21.097], [1.113, 9.217, 16.748], [10.187, 0.237, 15.792], [5.354, 1.518, 18.99], [7.511, 0.348, 21.163], [6.219, 6.365, 16.399], [3.744, 3.63, 17.496], [9.576, 7.603, 13.563], [4.923, 3.648, 21.146], [10.449, 3.751, 15.912], [10.332, 1.941, 19.447], [7.736, 2.01, 19.226], [2.878, 9.094, 16.068]]}, "run_times": ["melt and quench of 2 cells with the learned potential PET-MAD, 64 runs (176 atoms): 2,322 to 5,152 s each on 4 vCPUs (AMD EPYC, Intel Xeon).", "r²SCAN relaxation, 127 runs (176 atoms): 468 to 9,899 s each on 16 vCPUs (AMD EPYC, Intel Xeon).", "HSE06 single point, 4 runs (176 atoms): 691 to 1,403 s each on 16 vCPUs (AMD EPYC, Intel Xeon)."]}